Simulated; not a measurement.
{"formula": "Mg3ZnO4", "space_group": "Pmmm", "property": "large polarons", "method": {"name": "r²SCAN, by Fröhlich's model and Feynman's solution of it, from the band masses, the Born charges and the vibrations at Γ", "program": "dft", "known_error": "In our tests on six simple semiconductors and halides, the electrons' coupling lay within 20% of the value that follows from measurements in five (listed by Devreese, arXiv:cond-mat/0004497) and was half of it in CuCl (whose measured phonon we took from memory), and holes, edges of d or f bands and compounds of Pb, Bi or Po weren't tested."}, "notes": ["Masses are in electron masses, at the polar phonons' energy from each band edge, and α is the Fröhlich coupling. The model leaves out short-range forces, which can trap a carrier whatever its α.", "Here k is in the reciprocal vectors of the cell that is given.", "The remaining notes are on the crystal's structure and ground state.", "The gap in r²SCAN is typically 20 to 30% too narrow, by our tests."], "caution": "Some of these results are doubtful; see the notes after them.", "structure": {"cell": {"a": 2.988, "b": 4.219, "c": 5.968}, "sites": [["Mg", "1a", 0, 0, 0], ["Mg", "2t", 0.5, 0.5, 0.2501], ["Zn", "1c", 0, 0, 0.5], ["O", "1e", 0, 0.5, 0], ["O", "1g", 0, 0.5, 0.5], ["O", "2s", 0.5, 0, 0.2447]], "relaxed_in": "r²SCAN", "starting_structure": "a calculated one from the Alexandria database"}, "values": {"electron_frohlich_coupling": 1.64, "electron_polaron_binding_meV": 135, "electron_polaron_mass_m_e": 0.46, "hole_frohlich_coupling": 3.75, "hole_polaron_binding_meV": 317, "hole_polaron_mass_m_e": 4.4, "mean_longitudinal_polar_phonon_meV": 80}, "ground_state": {"method": "r²SCAN", "program": "dft", "energy_above_hull_meV_per_atom": 23, "magnetic_order": "none"}, "notes_on_the_results": {"notes": ["ε∞ is 3.38 and ε₀ is 12.3, and 1/ε∞ − 1/ε₀, as a mean over directions, is 0.215. The longitudinal polar modes that screen most lie at about 84 meV.", "Electrons, at Γ: the conductivity mass is 0.34, and α uses ⟨√m⟩² = 0.34. Summed over the polar modes, α is 1.64, and with a mean phonon of 80 meV the length √(ħ/2mω) is 11.8 Å. The polaron is bound by 135 meV, and its mass is 0.46.", "Holes, at a point near k = (0.18, 0.5, 0.5): the conductivity mass is 1.5, and α uses ⟨√m⟩² = 1.8. Summed over the polar modes, α is 3.75, and with a mean phonon of 80 meV the length √(ħ/2mω) is 5.2 Å. The polaron is bound by 317 meV, and its mass is 4.4. With the band's anisotropy, the coupling is taken to add to the polaron's mass as α = 4.38 would in a round band. By direction and band, the masses run from about 0.78 to 3.6 or more, so one mass stands for them only roughly. So heavy a carrier, with so short a length, may really be a small polaron, which this model doesn't describe."]}, "run_times": {"this_property": ["r²SCAN DFPT Γ-point phonons, permittivity and Born charges with their ground state (8 atoms, 120 k-points, further k-points of its own for the field's response): 13 s on 16 vCPUs (AMD EPYC).", "r²SCAN single point with band energies, 4 runs (8 atoms, 120 k-points): from 5 s (bands at 1 k-point) to 7 s (bands at 10 k-points) on 4 vCPUs (AMD EPYC), summing to 25 s.", "Together these used 5.1 vCPU-minutes."]}}